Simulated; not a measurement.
{"step": "Al(C2H5)Cl* → AlCl* + C2H5*", "face": "θ-CuAl₂(101)", "about": "Part of a network of reactions for the thermal atomic layer deposition of CuAl2 on itself. The slab was cut from the crystal at rev-vdW-DF2's lattice (a = 6.044, c = 4.870 Å), and is 6.3 Å thick, with its lowest 42% of atoms held and Al and Cu outermost. In rev-vdW-DF2 its surface energy is 20% above that of the lowest face that was tried, (001), at chemical potentials midway between those of the film's equilibria with its two neighbouring solids. In rev-vdW-DF2's tests of this slab with Cl, CO and an adatom, a finer k-mesh than the energies' moved an energy of adsorption by up to 0.03 eV (2.5%), a wider cell (where the site was the same) by 0.01 eV (1.1%), and more held layers by 0.11 eV (10.4%), where the percentages are of those energies' mean size. By rev-vdW-DF2's static energies this ending would take up more Al even at the film's Al-poor limit, so a lone fragment here binds to a face that would probably be partly covered. The film is taken to be this form of the crystal, though it may grow in another, or be amorphous.", "method": "Plane-wave PAW DFT in our DFT code. rev-vdW-DF2 made the structures and vibrations, from starts that learned potentials proposed, and r²SCAN+rVV10, optB88-vdW and RPBE are single points on those structures. optB88-vdW is close kin to rev-vdW-DF2, so their agreement shows little, and RPBE has no dispersion, so it binds large fragments too weakly. A star marks what is adsorbed. Each fragment is alone in its cell on a clean face, where a film that grows is crowded and rough. Energies are electronic, with no zero-point energy unless they say so. The slab is Al48Cu24, with its lowest 30 atoms held, in a cell of 1.41 nm² by 25 Å, with a dipole correction. Its k-mesh is 2×2 shifted for structures and 3×3 shifted for energies, which are extrapolated from a Gaussian smearing of 0.2 eV. Each energy had a search for lower electronic states. rev-vdW-DF2's also tested for a magnet, and the other methods have spin only where it found one. Wavenumbers are with the slab held still, so by the reduced mass the stretch of a bond to one of its atoms is too low, by up to about half where that atom is much the lighter. Reactants and products are each at their lowest found, and apart, from runs that aren't among those timed here. Atoms count as bonded within 1.22 times the sum of their covalent radii plus 0.1 Å, and hollows of different stacking aren't told apart.", "search": "The learned potential PET-MAD began 18 scans and 40 guesses with the bonds half made, and refined the lowest, which it also tried at 24 other places. Another learned potential climbed from 32 copies of the lowest tops. DFT tried 4 of the lowest paths, and a lower one may exist. Moves between sites and conformers are taken to be faster than the step. One calculator jumped between all these structures, which is the likely cause of any warning on its trajectory's energy.", "known_errors": ["Against 15 barriers of small molecules on Ru, Rh, Ir and NiAl, derived from measurements (three are those of functionals that match molecular beams, one of them RPBE), the mean absolute error was 0.41 eV (46% of the mean size) in rev-vdW-DF2, 0.50 (55%) in r²SCAN+rVV10, 0.35 (39%) in optB88-vdW and 0.16 (18%) in RPBE. On average rev-vdW-DF2 put the 7 from the gas 0.56 eV (77%) too low, the 5 splittings on the surface 0.29 eV (31%) too low and the 3 recombinations 0.28 eV (22%) too high. In rev-vdW-DF2, 29 differences between them of over 0.2 eV (0.87 on average) were 58% off, and 86% had the right sign. So rev-vdW-DF2 missed our pass mark (0.2 eV and 25%, with differences under 50% off and 85% right in sign). RPBE met it. Trends between faces are barely tested. No measured case had a halogen, a precursor or a large ligand, or was on Mo or a silicide.", "In all 26 whole reactions that were checked against tabulated enthalpies (of metal halides, carbonyls and RuO₄), all four methods put the way from the gaseous precursor to the film too far uphill, by a mean 1.6 to 1.9 eV a molecule (47% to 57% of the mean size). Their spread doesn't show this error, and how it's shared among the steps is unknown.", "A random 162 steps were searched again on PET-MAD alone, about three times as hard and from another seed. In rev-vdW-DF2 its top was over 0.1 eV lower (about 14% of a typical barrier) in 24, and that much higher in 11. Only 10 of the lower ones were converged saddles that lead to the products, and those were at most 0.5 eV lower.", "As a test of the program alone, VASP made r²SCAN+rVV10 single points on the same structures for 1099 steps of smaller fragments without spin. Its barriers differed from our DFT code's by a mean 0.004 eV (0.6% of their mean size), and by at most 0.03."], "outcome": "The top is a saddle that was converged on DFT's forces, with a negative curvature along its mode. DFT relaxations from its two sides gave the structures before and after it. Those could stop at 0.05 eV/Å, so either may be a shelf and no true minimum.", "top_above_the_reactants_eV": {"rev-vdW-DF2": 0.78, "r²SCAN+rVV10": 0.63, "optB88-vdW": 0.82, "RPBE": 0.89, "range": "0.26 eV, 33% of their mean size (0.19 eV without RPBE)"}, "reaction_energy_eV": {"rev-vdW-DF2": 0.08, "r²SCAN+rVV10": -0.04, "optB88-vdW": 0.15, "RPBE": -0.02, "range": "0.19 eV, of values near zero (0.19 eV without RPBE)", "signs": "differ"}, "rates": {"about": "By transition-state theory, at kT/h over the highest in free energy of the top and the two sides, with no tunnelling, diffusion or count of equivalent paths. Where two fragments meet, a constant is per site, and is to be multiplied by both coverages. The adsorbate's atoms vibrate harmonically on a rigid slab, with imaginary modes and those under 50 cm⁻¹ raised to that, which understates the entropy of what is loosely bound.", "°C": [200, 300, 400], "forward": {"rev-vdW-DF2_zero_point_change_to_the_top_eV": -0.03, "rev-vdW-DF2_prefactor_over_the_top_at_300_°C_per_s": "2.5e+12", "log10_rate_constant_per_s": {"rev-vdW-DF2": [4.4, 5.8, 6.8], "r²SCAN+rVV10": [6.0, 7.1, 7.9], "optB88-vdW": [4.0, 5.5, 6.5], "RPBE": [3.2, 4.8, 6.0], "range": [2.8, 2.3, 1.9], "range_without_RPBE": [2.0, 1.6, 1.4]}}, "backward": {"rev-vdW-DF2_zero_point_change_to_the_top_eV": -0.01, "rev-vdW-DF2_prefactor_over_the_top_at_300_°C_per_s": "1.9e+12", "log10_rate_constant_per_s": {"rev-vdW-DF2": [5.0, 6.3, 7.2], "r²SCAN+rVV10": [5.3, 6.5, 7.3], "optB88-vdW": [5.3, 6.6, 7.4], "RPBE": [2.7, 4.3, 5.5], "range": [2.6, 2.3, 1.9], "range_without_RPBE": [0.3, 0.3, 0.2]}}}, "in_rev-vdW-DF2": {"apart": {"Al(C2H5)Cl*": "Al to 1 Al and 1 Cu; Cl to 1 Al", "AlCl*": "Al to 5 Al and 1 Cu", "C2H5*": "C to 1 Al"}, "along_the_path": {"before": {"eV_against_the_top_on_the_structures_mesh": -0.05, "parting_Al1–C2_Å": 2.15, "bonded": "Al to 2 Al and 1 Cu; C to 1 Al"}, "top": {"eV_against_the_top_on_the_structures_mesh": 0.0, "parting_Al1–C2_Å": 2.6, "bonded": "Al to 2 Al and 1 Cu; C to 1 Al"}, "after": {"eV_against_the_top_on_the_structures_mesh": -0.76, "parting_Al1–C2_Å": 4.98, "bonded": "Al to 5 Al and 1 Cu; C to 1 Al"}}, "at_the_top": {"bonds_to_the_slab_Å": {"Al1–Cu(s)": [2.27], "Al1–Al(s)": [2.8, 2.8], "C2–Al(s)": [2.06]}, "own_bonds_Å": {"C2–H3": 1.11, "C2–H4": 1.12, "C2–C5": 1.53, "C5–H6": 1.1, "C5–H7": 1.1, "C5–H8": 1.1, "Al1–Cl9": 2.11}, "bader_charge_e": -0.09, "bader_charges_e": {"Al1": 1.47, "C2": -0.71, "H3": 0.02, "H4": -0.07, "C5": 0.03, "H6": -0.01, "H7": 0.01, "H8": -0.01, "Cl9": -0.8}, "work_function_eV": {"clean": 4.6, "with_it": 4.51}, "d_band_centre_of_the_bonded_atoms_when_clean_eV": -3.3, "largest_move_of_a_slab_atom_Å": 0.16, "wavenumbers_cm-1": "103i 36 41 58 85 101 163 181 198 220 400 532 543 856 935 982 1163 1176 1364 1389 1429 1442 2781 2870 2917 2979 2991", "structure_Å": "Al1 0.00 0.00 1.56; C2 2.35 -1.00 2.00; H3 3.40 -0.62 2.01; H4 1.86 -0.24 2.64; C5 2.26 -2.38 2.68; H6 1.24 -2.79 2.62; H7 2.55 -2.32 3.74; H8 2.93 -3.10 2.18; Cl9 -0.85 -0.37 3.47; Al(s) -0.56 -1.47 -0.75; Cu(s) 0.49 1.02 -0.39; Al(s) 2.11 -0.90 -0.05"}}, "run_times": ["a search for a fragment's poses with the learned potential PET-MAD (81 atoms): 542 s on 16 vCPUs (AMD EPYC).", "a search for a step's saddles with the learned potential PET-MAD (81 atoms): 1,288 s on 16 vCPUs (AMD EPYC).", "rev-vdW-DF2 search for a saddle and its ends in our DFT code, with the learned potential PET-MAD choosing the steps (81 atoms): 1,025 s on 16 vCPUs (AMD EPYC).", "rev-vdW-DF2 relaxation of a slab in our DFT code (72 atoms): 53 s on 16 vCPUs (Intel Xeon).", "rev-vdW-DF2 single point on a slab in our DFT code, with a search for lower electronic states, 3 runs (72 to 81 atoms): 18 to 295 s each on 16 vCPUs (AMD EPYC, Intel Xeon).", "r²SCAN+rVV10 single point on a slab in our DFT code, with a search for lower electronic states, 2 runs (72 to 81 atoms): 207 to 322 s each on 16 vCPUs (Intel Xeon).", "optB88-vdW single point on a slab in our DFT code, with a search for lower electronic states, 2 runs (72 to 81 atoms): 32 to 64 s each on 16 vCPUs (Intel Xeon).", "RPBE single point on a slab in our DFT code, with a search for lower electronic states, 2 runs (72 to 81 atoms): 27 to 56 s each on 16 vCPUs (AMD EPYC, Intel Xeon).", "searches for saddles and their ends with a learned potential, and not DFT (81 atoms): 14 s on one shared H100.", "rev-vdW-DF2 force constants of an adsorbate by finite differences in our DFT code, 2 runs (81 atoms): 260 to 1,085 s each on 16 vCPUs (AMD EPYC, Intel Xeon)."]}